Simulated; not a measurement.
{"formula": "CuFeCl5", "space_group": "P-1", "property": "band gap", "method": {"name": "HSE06, without phonons or spin–orbit coupling", "program": "dft", "known_error": "In our tests on 44 magnetic insulators of 3d metals, HSE06 missed the measured gap, mostly an edge of absorption, by 0.7 eV on average, and was usually too wide."}, "notes": ["Whether the gap is direct is judged in the zone of the magnetic cell, which is twice as large as the crystal's primitive cell and folds its bands.", "Excitations within a partly filled d shell can absorb light far below this gap.", "The remaining notes are on the crystal's structure and ground state.", "r²SCAN binds monovalent Cu in halides too weakly against divalent Cu and the metal, by 0.3 to 0.5 eV for each Cu atom in our tests against measurement. So it makes the real CuCl, CuBr and CuI unstable, and halides with less Cu too stable.", "r²SCAN+U+rVV10 can choose the wrong magnetic order, or give one to a crystal that really has none."], "values": {"band_gap_eV": 2.5, "gap_type": "indirect", "least_direct_gap_eV": 2.55, "sizes_of_the_largest_moments_within_atomic_spheres_μB": {"Fe": 3.9, "Cu": 0.65, "Cl": 0.17}}, "structure": {"cell": {"a": 6.633, "b": 6.774, "c": 8.657, "alpha": 108.95, "beta": 108.65, "gamma": 97.03}, "sites": [["Cu", "1a", 0, 0, 0], ["Cu", "1b", 0, 0, 0.5], ["Fe", "2i", 0.3992, 0.6035, 0.2469], ["Cl", "2i", 0.0097, 0.1228, 0.2849], ["Cl", "2i", 0.2294, 0.7207, 0.0469], ["Cl", "2i", 0.2382, 0.3174, 0.7004], ["Cl", "2i", 0.3303, 0.7316, 0.4835], ["Cl", "2i", 0.3353, 0.2451, 0.1038]], "relaxed_in": "r²SCAN+U+rVV10 (U = 2.5 eV on Fe)", "starting_structure": "a calculated one from the Alexandria database"}, "ground_state": {"method": "r²SCAN+U+rVV10", "program": "dft", "energy_above_hull_meV_per_atom": 95, "band_gap_eV": 0.84, "magnetic_order": "antiferromagnetic"}, "notes_on_the_results": {"notes": ["The remaining notes are on the crystal's structure and ground state.", "The crystal's relaxation began in space group C2/c with 14 atoms in the primitive cell, and didn't keep that symmetry."]}, "run_times": {"this_property": ["HSE06 single point with band energies (28 atoms, 18 k-points, bands at 8 k-points, spin-polarised): 2.8 min on 32 vCPUs (Intel Xeon)."]}}